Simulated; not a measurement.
{"formula": "RbNaPu2Br8", "space_group": "P2/m", "property": "band gap", "method": {"name": "HSE06, without phonons or spin–orbit coupling", "program": "dft", "known_error": "We have no test on such magnets, and in our tests on four magnetic dioxides of actinides HSE06 missed the measured gap by 0.3 eV on average."}, "notes": ["Spin–orbit coupling, which is left out, splits a partly filled f shell, and may change this gap markedly.", "Coordinates of k are in the reciprocal axes of the conventional cell.", "The remaining notes are on the crystal's structure and ground state.", "A partly filled 5f shell has several states in r²SCAN, and a calculation can end in one that is up to 0.1 eV per atom above the lowest, with another gap and another ranking of the magnetic orders.", "r²SCAN puts the filled 5f levels of plutonium too high and the empty ones too low, so the real gap may be much wider than r²SCAN's, as it was by 1.5 to 2 eV in our tests of three dioxides.", "r²SCAN+rVV10 can choose the wrong magnetic order, or give one to a crystal that really has none."], "caution": "The crystal's structure or ground state is in some doubt; see the notes after the results.", "structure": {"cell": {"a": 6.85, "b": 8.982, "c": 7.036, "beta": 93.21}, "sites": [["Rb", "1a", 0, 0, 0], ["Na", "1b", 0, 0.5, 0], ["Pu", "2l", 0.5, 0.2571, 0.5], ["Br", "2m", 0.2698, 0, 0.6165], ["Br", "2n", 0.263, 0.5, 0.6417], ["Br", "4o", 0.2697, 0.2766, 0.1583]], "relaxed_in": "r²SCAN+rVV10", "starting_structure": "a calculated one from the Alexandria database"}, "values": {"band_gap_eV": 3.44, "gap_type": "indirect, but nearly direct", "valence_top_at": "zone-boundary point k = (0.5, 0, −0.5)", "conduction_bottom_at": "zone-boundary point k = (0.5, 0, 0)", "least_direct_gap_eV": 3.46, "least_direct_gap_at": "zone-boundary point k = (0.5, 0, −0.5)", "band_gap_with_spin_orbit_eV": null}, "ground_state": {"method": "r²SCAN+rVV10", "program": "dft", "energy_above_hull_meV_per_atom": 78, "band_gap_eV": 1.07, "band_gap_with_spin_orbit_eV": 0.88, "magnetic_order": "antiferromagnetic", "kind_of_order_is_decided_in_this_method": false}, "notes_on_the_results": {"notes": ["HSE06 with spin–orbit coupling isn't set up here for magnets. The change that the coupling makes in r²SCAN+rVV10 would leave a gap of 3.26 eV, but what it does to this partly filled shell there needn't hold in HSE06.", "The remaining notes are on the crystal's structure and ground state.", "The ground state's moments on plutonium are the spins alone, without the orbital moments that spin–orbit coupling brings. The real moments on plutonium, and their order, may be quite different, or they may vanish.", "The magnetic order is undecided, since the lowest states are too close to rank with confidence.", "The gap depends on the order: in r²SCAN+rVV10 and on the same k-points, another state, with a net moment of 10.0 μB per formula unit, has a gap that is 0.17 eV narrower."]}, "run_times": {"this_property": ["HSE06 single point with band energies, 2 runs (12 atoms, 20 k-points, bands at 6 k-points, spin-polarised): 7.1 to 16 min each on 16 vCPUs (Intel Xeon).", "PBEsol+U single point, 2 runs (12 atoms, 8 k-points, spin-polarised): 18 to 23 s each on 4 vCPUs (Intel Xeon).", "PBEsol+U search for the lowest filling of the orbitals (12 atoms, 8 k-points, spin-polarised, light settings): 1.9 min on 4 vCPUs (Intel Xeon).", "Together these used 6.2 vCPU-hours."]}}